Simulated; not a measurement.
{"formula": "Y6Te3Se2", "space_group": "R-3m", "property": "magnetic moments under pressure", "method": {"name": "r²SCAN+rVV10, from cells of slightly less and more volume with the shape and atoms relaxed, at 0 K", "program": "dft", "known_error": "In our tests of r²SCAN on three strongly magnetic metals, the net moment's fall with pressure was within 12% of the measured one in two of them, but three times too small in YFe₂, and in 29 crystals whose d ln m/d ln V was 1 or more, another meta-GGA found no magnetic order in half, and typically differed by a factor of two in the rest."}, "notes": ["The values leave out spin–orbit coupling."], "caution": "The crystal's structure or ground state is in some doubt; see the notes after the results.", "structure": {"cell": {"a": 4.128, "c": 62.264}, "sites": [["Y", "6c", 0, 0, 0.093], ["Y", "6c", 0, 0, 0.1893], ["Y", "6c", 0, 0, 0.3628], ["Te", "3a", 0, 0, 0], ["Te", "6c", 0, 0, 0.2722], ["Se", "6c", 0, 0, 0.4512]], "relaxed_in": "r²SCAN+rVV10", "starting_structure": "a calculated one from the Alexandria database"}, "values": {"log_moment_slope_with_log_volume": null, "hydrostatic_bulk_modulus_GPa": 67.5}, "ground_state": {"method": "r²SCAN+rVV10", "program": "dft", "energy_above_hull_meV_per_atom": 75, "magnetic_order": "ferromagnetic", "kind_of_order_is_decided_in_this_method": false}, "notes_on_the_results": {"notes": ["With 2% less and more volume (steps of 0.02 in ln V), and the shape and atoms relaxed, in the same magnetic order, the pressure changes by +1.41 and −1.29 GPa, which is a bulk modulus of 67.5 GPa. Each 1% of volume changes a by 0.38% and c by 0.24%.", "The moments are too weak for a slope, at 0.044 μB per atom. From the squeezed cell to the stretched one, the integral of the spin density's size is 0.047, 0.044 and 0.039 μB per atom.", "The remaining notes are on the crystal's structure and ground state.", "The magnetic order is undecided, since the lowest states are too close to rank with confidence. DFT often gives a metal weak moments that the real one lacks, so this one's may not be real."]}, "run_times": {"this_property": ["r²SCAN+rVV10 relaxation in a fixed cell, 7 runs (11 atoms, 361 k-points, spin-polarised): from 21 s (3 steps) to 96 s (4 steps) on 16 vCPUs, summing to 7.4 min."]}}